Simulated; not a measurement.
{"formula": "Co13Ir2", "space_group": "P-1", "property": "surface energy and work function", "of": {"face": "(2 1 2)", "termination": "Co13Ir2, with Co13Ir2 at 2.06 Å beneath it as cut"}, "method": {"name": "r²SCAN on a slab", "program": "dft", "known_error": "In our r²SCAN tests on four faces of Fe and Ni, work functions were 0.25 to 1.0 eV too low, and Fe's mean surface energy matched measurement; other magnets' are untested."}, "notes": ["The slab was started in the crystal's magnetic order, and no other was tried at the face.", "The surface stress is rough: in our test on one face of a metal, it went from 0.8 to 1.9 N/m with the mesh and the thickness.", "The moments are sizes, for each element's outermost atoms, however deep those lie. Each is within a sphere whose radius is about 0.4 of its atom's shortest bond, so a change in that bond at the face changes the value by that alone.", "The cut breaks 39.6 Co–Co (2.48 to 2.60 Å) and 14.4 Co–Ir (2.52 to 2.59 Å) bonds per nm², for the two new faces together.", "The slab is bare and stoichiometric. A learned potential (PET-OMat) chose its cut and starting positions, from which r²SCAN relaxed it. A reconstruction may have been missed, and no other thickness was tried.", "The values leave out spin–orbit coupling.", "The remaining notes are on the crystal's structure and ground state.", "r²SCAN puts the magnetic metals Cr, Fe and Co too low in energy beside many of their compounds, so one that has been made can seem unstable, most of all where that element is among its competing phases.", "The magnetic orders were compared without spin–orbit coupling, which is strong on Ir, and can change which is lowest.", "r²SCAN can give a metal moments that are too large, or that the real one lacks, and can choose the wrong order."], "values": {"surface_energy_J_per_m2": 2.28, "work_function_eV": 5.13, "tensile_surface_stress_averaged_over_directions_N_per_m": 3.2, "outer_atoms_move_out_from_slab_middle_A": {"Co": -0.08, "Ir": 0.0}, "moment_within_spheres_of_topmost_atoms_μB": {"Co": 2.05, "Ir": 0.77}, "their_moment_within_spheres_in_the_crystal_μB": {"Co": 2.0, "Ir": 0.78}}, "structure": {"cell": {"a": 4.383, "b": 5.679, "c": 7.57, "alpha": 72.52, "beta": 73.49, "gamma": 82.7}, "sites": [["Co", "1a", 0, 0, 0], ["Co", "2i", 0.0691, 0.3967, 0.7422], ["Co", "2i", 0.2016, 0.2054, 0.1926], ["Co", "2i", 0.2675, 0.6003, 0.9352], ["Co", "2i", 0.3328, 0.9974, 0.6749], ["Co", "2i", 0.4054, 0.4002, 0.3922], ["Co", "2i", 0.4683, 0.8003, 0.1278], ["Ir", "2i", 0.1371, 0.7946, 0.4647]], "relaxed_in": "r²SCAN", "starting_structure": "a calculated one from the Alexandria database", "slab": {"atoms": 75, "thickness_A": 10.3, "surface_cell": {"a": 7.59, "b": 11.6, "gamma": 71.2}}}, "ground_state": {"method": "r²SCAN", "program": "dft", "energy_above_hull_meV_per_atom": 21, "magnetic_order": "ferromagnetic"}, "run_times": {"this_property": ["The learned potential PET-OMat, first guess at the structure, which DFT may not use (15 atoms): 8 s on 4 vCPUs (Intel Xeon).", "The learned potential PET-OMat, screening and relaxations of candidate slabs, 3 runs (at most 96 atoms): from 30 s (1 face) to 3.8 min (19 faces) on 16 vCPUs (Intel Xeon), summing to 5.0 min.", "r²SCAN relaxation in a fixed cell, 3 runs (75 atoms, spin-polarised, cell with vacuum): from 3.4 min (18 k-points, 4 steps) to 9.0 min (20 k-points, 4 steps) on 16 vCPUs, summing to 16 min.", "r²SCAN single point, 6 runs (spin-polarised): from 90 s (15 atoms, 1,280 k-points) to 13 min (75 atoms, 40 k-points, cell with vacuum) on 16 vCPUs, summing to 38 min.", "Together these used 16 vCPU-hours.", "These runs were for 3 cuts of its faces together."]}}